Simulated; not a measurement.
{"formula": "SrLaRu2O6", "space_group": "Pmn2_1", "property": "magnetic moments under pressure", "method": {"name": "r²SCAN, from cells of slightly less and more volume with the shape and atoms relaxed, at 0 K", "program": "dft", "known_error": "In our tests of r²SCAN on three strongly magnetic metals, the net moment's fall with pressure was within 12% of the measured one in two of them, but three times too small in YFe₂, and in 29 crystals whose d ln m/d ln V was 1 or more, another meta-GGA found no magnetic order in half, and typically differed by a factor of two in the rest."}, "notes": ["The remaining notes are on the crystal's structure and ground state.", "Without a U, r²SCAN can turn an insulating oxide or halide with moments into a metal.", "r²SCAN can give a metal moments that are too large, or that the real one lacks, and can choose the wrong order."], "caution": "Some of these results are doubtful; see the notes after them.", "structure": {"cell": {"a": 7.869, "b": 5.615, "c": 5.569}, "sites": [["Sr", "2a", 0, 0.2103, 0], ["La", "2a", 0, 0.7078, 0.4828], ["Ru", "4b", 0.2494, 0.2493, 0.4931], ["O", "2a", 0, 0.2633, 0.5635], ["O", "2a", 0, 0.7579, 0.9091], ["O", "4b", 0.2098, 0.9571, 0.287], ["O", "4b", 0.2119, 0.4638, 0.2056]], "relaxed_in": "r²SCAN", "starting_structure": "a calculated one from the Materials Project"}, "values": {"log_moment_slope_with_log_volume": 0.06, "hydrostatic_bulk_modulus_GPa": 192}, "ground_state": {"method": "r²SCAN", "program": "dft", "energy_above_hull_meV_per_atom": 16, "magnetic_order": "ferromagnetic"}, "notes_on_the_results": {"notes": ["With 2% less and more volume (steps of 0.02 in ln V), and the shape and atoms relaxed, in the same magnetic order, the pressure changes by +4.01 and −3.67 GPa, which is a bulk modulus of 192 GPa. Each 1% of volume changes a by 0.30%, b by 0.48% and c by 0.23%.", "The integral of the spin density's size, which is 0.31 μB per atom, changes by −0.12% when squeezed and by +0.13% when stretched, so d ln m/d ln V is 0.06. The net moment doesn't change.", "Its elastic constants didn't settle whether the structure is mechanically stable, and these results are for it with its symmetry kept.", "The remaining notes are on the crystal's structure and ground state.", "The ground state leaves out spin–orbit coupling, which is strong on Ru, and can change or remove the moments, and with them the order and any gap."]}, "run_times": {"this_property": ["r²SCAN relaxation in a fixed cell, 8 runs (20 atoms, 350 k-points, spin-polarised): from 68 s to 3.2 min (both of those: 4 steps) on 16 vCPUs, summing to 16 min."]}}